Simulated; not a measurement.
{"step": "Ru(dmbd)(CO)3* + O* → Ru(dmbd)(CO)2* + CO2*", "abbreviations": {"dmbd": "2,3-dimethylbutadiene, C6H10"}, "face": "Ru(10-15)", "about": "Part of a network of reactions for the thermal atomic layer deposition of Ru on itself. The slab was cut from the crystal at rev-vdW-DF2's lattice (a = 2.711, c = 4.276 Å), and is 7.2 Å thick, with its lowest 50% of atoms held. It has narrow (0001) terraces, between steps of both close-packed sorts. In rev-vdW-DF2's tests of this slab with Cl, CO and an adatom, a finer k-mesh than the energies' moved an energy of adsorption by up to 0.01 eV (0.6%), a wider cell (where the site was the same) by 0.01 eV (0.6%), and more held layers by 0.13 eV (7.0%), where the percentages are of those energies' mean size.", "method": "Plane-wave PAW DFT in our DFT code. rev-vdW-DF2 made the structures and vibrations, from starts that learned potentials proposed, and r²SCAN+rVV10, optB88-vdW and RPBE are single points on those structures. optB88-vdW is close kin to rev-vdW-DF2, so their agreement shows little, and RPBE has no dispersion, so it binds large fragments too weakly. A star marks what is adsorbed. Each fragment is alone in its cell on a clean face, where a film that grows is crowded and rough. Energies are electronic, with no zero-point energy unless they say so. The slab is Ru100, with its lowest 50 atoms held, in a cell of 1.69 nm² by 27.5 Å, with a dipole correction. Its k-mesh is 2×2 shifted for structures and 2×2 shifted for energies, which are extrapolated from a Gaussian smearing of 0.2 eV. Each energy had a search for lower electronic states. rev-vdW-DF2's also tested for a magnet, and the other methods have spin only where it found one. Wavenumbers are with the slab held still, so by the reduced mass the stretch of a bond to one of its atoms is too low, by up to about half where that atom is much the lighter. Reactants and products are each at their lowest found, and apart, from runs that aren't among those timed here. For a metal complex that any cycle doses, a whole silane, H2, O2, O3 and N2O, that is only among the forms in which it lands from the gas. Atoms count as bonded within 1.22 times the sum of their covalent radii plus 0.1 Å, and hollows of different stacking aren't told apart.", "search": "The learned potential PET-MAD began 36 scans and 80 guesses with the bonds half made, and refined the lowest, which it also tried at 24 other places. Another learned potential climbed from 32 copies of the lowest tops. A second search began from a low pose of Ru(dmbd)(CO)3* that DFT had relaxed. DFT tried 5 of the lowest paths, and a lower one may exist. Moves between sites and conformers are taken to be faster than the step. One calculator jumped between all these structures, which is the likely cause of any warning on its trajectory's energy.", "known_errors": ["Against 15 barriers of small molecules on Ru, Rh, Ir and NiAl, derived from measurements (three are those of functionals that match molecular beams, one of them RPBE), the mean absolute error was 0.41 eV (46% of the mean size) in rev-vdW-DF2, 0.50 (55%) in r²SCAN+rVV10, 0.35 (39%) in optB88-vdW and 0.16 (18%) in RPBE. On average rev-vdW-DF2 put the 7 from the gas 0.56 eV (77%) too low, the 5 splittings on the surface 0.29 eV (31%) too low and the 3 recombinations 0.28 eV (22%) too high. In rev-vdW-DF2, 29 differences between them of over 0.2 eV (0.87 on average) were 58% off, and 86% had the right sign. So rev-vdW-DF2 missed our pass mark (0.2 eV and 25%, with differences under 50% off and 85% right in sign). RPBE met it. Trends between faces are barely tested. No measured case had a halogen, a precursor or a large ligand, or was on Mo or a silicide.", "In all 26 whole reactions that were checked against tabulated enthalpies (of metal halides, carbonyls and RuO₄), all four methods put the way from the gaseous precursor to the film too far uphill, by a mean 1.6 to 1.9 eV a molecule (47% to 57% of the mean size). Their spread doesn't show this error, and how it's shared among the steps is unknown.", "A random 162 steps were searched again on PET-MAD alone, about three times as hard and from another seed. In rev-vdW-DF2 its top was over 0.1 eV lower (about 14% of a typical barrier) in 24, and that much higher in 11. Only 10 of the lower ones were converged saddles that lead to the products, and those were at most 0.5 eV lower.", "As a test of the program alone, VASP made r²SCAN+rVV10 single points on the same structures for 1099 steps of smaller fragments without spin. Its barriers differed from our DFT code's by a mean 0.004 eV (0.6% of their mean size), and by at most 0.03."], "outcome": "On the lowest proposed path DFT couldn't converge this step's saddle, so the barrier is only an estimate, which may be too high or too low. The top is no stationary point: DFT relaxed it with its reacting coordinates held where PET-MAD's path was highest, and with springs on any other bond within the adsorbate that was about to part. ", "reaction_energy_eV": {"rev-vdW-DF2": -0.12, "r²SCAN+rVV10": -0.21, "optB88-vdW": -0.07, "RPBE": -0.01, "range": "0.20 eV, 195% of their mean size (0.14 eV without RPBE)", "signs": "too near zero to tell"}, "in_rev-vdW-DF2": {"apart": {"Ru(dmbd)(CO)3*": "Ru to 5 Ru; C to 2 Ru (×2); C to 1 Ru (×2); O to 1 Ru (×2)", "O*": "O to 2 Ru", "Ru(dmbd)(CO)2*": "Ru to 5 Ru; C to 2 Ru (×2); C to 1 Ru (×4)", "CO2*": "O to 1 Ru; C to 1 Ru; O to 2 Ru"}, "at_the_top": {"bonds_to_the_slab_Å": {"Ru1–Ru(s)": [2.68, 2.71, 2.77, 2.82, 2.85], "C2–Ru(s)": [2.25, 2.27], "C5–Ru(s)": [2.19], "C18–Ru(s)": [2.02], "O19–Ru(s)": [2.38], "C20–Ru(s)": [2.06], "C22–Ru(s)": [2.04], "O24–Ru(s)": [2.06, 2.09]}, "own_bonds_Å": {"C2–C5": 1.45, "C5–C6": 1.52, "Ru1–C10": 2.44, "C5–C10": 1.48, "Ru1–C11": 2.19, "C10–C11": 1.42, "C10–C14": 1.51, "Ru1–C18": 1.95, "C18–O19": 1.23, "Ru1–C20": 1.99, "C20–O21": 1.22, "C22–O23": 1.18, "C22–O24": 1.75}, "bader_charge_e": -1.82, "bader_charges_e": {"Ru1": 0.45, "C2": -0.26, "C5": -0.08, "C6": 0.03, "C10": -0.06, "C11": -0.14, "C14": 0.03, "C18": 0.53, "O19": -1.1, "C20": 0.61, "O21": -1.11, "C22": 0.97, "O23": -1.12, "O24": -0.83}, "work_function_eV": {"clean": 4.87, "with_it": 4.79}, "d_band_centre_of_the_bonded_atoms_when_clean_eV": -1.43, "largest_move_of_a_slab_atom_Å": 0.14}}, "notes": ["Whatever has over nine atoms other than H is in a wider cell than the rest. Each energy is taken against its own cell's clean slab.", "Another path has a saddle in rev-vdW-DF2, at +0.85 eV from this top."], "doubts": ["Some of these results are doubtful; see the notes after them."], "notes_on_the_results": {"doubts": ["Ru(dmbd)(CO)2* is 0.18 eV higher in rev-vdW-DF2 in the lowest pose found with no bond past the usual limit."]}, "run_times": ["a search for a fragment's poses with the learned potential PET-MAD (123 atoms): 3,363 s on 16 vCPUs (Intel Xeon).", "a search for a step's saddles with the learned potential PET-MAD, 2 runs (124 atoms): 4,067 to 5,738 s each on 16 vCPUs (AMD EPYC, Intel Xeon).", "rev-vdW-DF2 search for a saddle and its ends in our DFT code, with the learned potential PET-MAD choosing the steps, 4 runs (124 atoms): 2,834 to 36,733 s each on 16 vCPUs (Intel Xeon).", "rev-vdW-DF2 relaxation of a slab in our DFT code (100 atoms): 60 s on 16 vCPUs (AMD EPYC).", "rev-vdW-DF2 single point on a slab in our DFT code, with a search for lower electronic states, 3 runs (100 to 124 atoms): 54 to 800 s each on 16 vCPUs (AMD EPYC).", "r²SCAN+rVV10 single point on a slab in our DFT code, with a search for lower electronic states, 2 runs (100 to 124 atoms): 411 to 431 s each on 16 vCPUs (AMD EPYC).", "optB88-vdW single point on a slab in our DFT code, with a search for lower electronic states, 2 runs (100 to 124 atoms): 97 to 177 s each on 16 vCPUs (AMD EPYC, Intel Xeon).", "RPBE single point on a slab in our DFT code, with a search for lower electronic states, 2 runs (100 to 124 atoms): 89 to 135 s each on 16 vCPUs (Intel Xeon).", "searches for saddles and their ends with a learned potential, and not DFT (124 atoms): 13 s on one shared H100.", "rev-vdW-DF2 relaxation of a held top in our DFT code, with the learned potential PET-MAD choosing the steps (124 atoms): 623 s on 16 vCPUs (Intel Xeon).", "rev-vdW-DF2 force constants of an adsorbate by finite differences in our DFT code, 4 runs (124 atoms): 1,723 to 5,991 s each on 16 vCPUs (AMD EPYC, Intel Xeon)."]}